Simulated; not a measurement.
{"formula": "Nb5Ge3C", "space_group": "P6_3/mcm", "property": "Bader charges", "method": {"name": "r²SCAN, with Bader's analysis of the density", "program": "our DFT code", "known_error": "In our tests on over 100 crystals, our DFT code's and VASP's mean charges of an element differed by 0.01 e in the median, and by about 0.3 e at most, in perchlorates, where our DFT code's match a calculation with all the electrons."}, "notes": ["Sites are numbered by element in the order of the structure's list, and are given only where an element's atoms differ by 0.05 e or more.", "A Bader charge is not an oxidation state: in a salt it's usually smaller, and in an alloy it also counts how the atoms share the space.", "Our own script averages the atoms' charges, and gives any maximum of the density on a bond between two like atoms of a non-metal or metalloid to those atoms.", "Electrons between the atoms, as in an electride, count as an atom's unless the density has a maximum there."], "structure": {"cell": {"a": 7.615, "c": 5.493}, "sites": [["Nb", "4d", "1/3", "2/3", 0], ["Nb", "6g", 0.2292, 0, 0.25], ["Ge", "6g", 0.5943, 0, 0.25], ["C", "2b", 0, 0, 0]], "relaxed_in": "r²SCAN", "starting_structure": "a calculated one from the Open Quantum Materials Database"}, "values": {"mean_charges_e": {"Nb": 1.07, "Ge": -1.2, "C": -1.72}, "charges_of_unlike_sites_e": {"Nb1": 0.8, "Nb2": 1.24}, "mean_basin_volumes_Å3": {"Nb": 14.2, "Ge": 18.8, "C": 10.8}}, "ground_state": {"method": "r²SCAN", "program": "our DFT code", "energy_above_hull_meV_per_atom": 0, "magnetic_order": "none"}, "run_times": {"this_property": ["Our DFT code, r²SCAN single point with Bader charges (18 atoms, 441 k-points): 21 s on 16 vCPUs (Intel Xeon)."]}}